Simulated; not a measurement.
{"formula": "RbNaSe", "space_group": "P4/nmm", "property": "band gap under pressure", "method": {"name": "r²SCAN+rVV10, from cells of slightly less and more volume with the shape and atoms relaxed, at 0 K", "program": "dft", "known_error": "In our tests of r²SCAN on nine mostly stiff crystals without moments, the gap's dE/d ln V was on average 1.0 eV from the measured one and its dE/dP 7 meV per GPa, though a soft crystal's error per GPa can be many times that."}, "notes": ["The remaining notes are on the crystal's structure and ground state.", "The gap in r²SCAN+rVV10 is typically 20 to 30% too narrow, by our tests."], "structure": {"origin_choice": 2, "cell": {"a": 4.833, "c": 7.798}, "sites": [["Rb", "2c", 0.25, 0.25, 0.349], ["Na", "2a", 0.75, 0.25, 0], ["Se", "2c", 0.25, 0.25, 0.7911]], "relaxed_in": "r²SCAN+rVV10", "starting_structure": "a calculated one, made by putting other elements into a structure from the Materials Project or the Crystallography Open Database and relaxing it with the learned potential PET-OMat"}, "values": {"gap_slope_with_pressure_meV_per_GPa": 147, "gap_slope_with_log_volume_eV": -3.35, "least_direct_gap_slope_with_log_volume_eV": -3.65, "hydrostatic_bulk_modulus_GPa": 22.8}, "ground_state": {"method": "r²SCAN+rVV10", "program": "dft", "energy_above_hull_meV_per_atom": 0, "band_gap_eV": 2.57, "magnetic_order": "none"}, "notes_on_the_results": {"notes": ["With 2% less and more volume (steps of 0.02 in ln V), and the shape and atoms relaxed, the pressure changes by +0.48 and −0.44 GPa, which is a bulk modulus of 22.8 GPa. Each 1% of volume changes a by 0.35% and c by 0.30%.", "The r²SCAN+rVV10 gap changes by +68 meV when squeezed and by −66 meV when stretched, so dE/d ln V is −3.35 eV and dE/dP is 146.8 meV per GPa.", "The least direct gap changes by +74 meV when squeezed and by −72 meV when stretched, so its dE/d ln V is −3.65 eV and its dE/dP is 159.9 meV per GPa."]}, "run_times": {"this_property": ["r²SCAN+rVV10 relaxation in a fixed cell, 5 runs (6 atoms, 216 k-points): from 11 s (1 step) to 20 s (4 steps) on 4 vCPUs (Intel Xeon), summing to 73 s.", "r²SCAN+rVV10 single point with band energies, 3 runs (6 atoms, 75 k-points, bands at 35 k-points): 10 s each on 4 vCPUs (Intel Xeon), summing to 30 s.", "Together these used 6.9 vCPU-minutes."]}}